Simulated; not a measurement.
{"formula": "Mo3Sb7", "space_group": "Im-3m", "property": "cell", "units": {"volume": "Å³ per atom", "a": "Å"}, "notes": ["A calculated cell leaves out zero-point and thermal expansion, unless its method names them.", "The starting structure is a calculated one from the Alexandria database, with 20 atoms in the primitive cell.", "The ground states with a U are in PBE+U (U = 4.38 eV on Mo).", "Each ground state has the lowest of a few collinear magnetic orders, which needn't be the real crystal's.", "A method without structure_from relaxed the crystal itself. Its time sums all of its runs on this crystal, with any search of magnetic orders. A method with structure_from starts from that ground state, whose runs its time leaves out, and so does one with relaxed_again_from, which then relaxes the crystal by its own method. Runs on elements and free atoms, which many crystals share, are mostly left out too. Machines differ, so like runs' times can differ severalfold. K-points are counted before symmetry."], "calculated": {"the local density approximation": [{"method": "LDA", "program": "our DFT code", "values": {"volume": 21.3, "a": 9.481}, "magnetic_order": "none", "vCPU_hours": 0.51, "longest_run": "Our DFT code, LDA single point (40 atoms, 54 k-points, spin-polarised, light settings): 31 s on 16 vCPUs (Intel Xeon)"}], "GGAs": [{"method": "AM05", "program": "VASP 6.6.1", "values": {"volume": 21.59, "a": 9.523}, "magnetic_order": "none"}, {"method": "BLYP", "program": "our DFT code", "values": {"volume": 24.11, "a": 9.881}, "magnetic_order": "none", "vCPU_hours": 0.41, "longest_run": "Our DFT code, BLYP single point (20 atoms, 4×4×4 k-mesh, spin-polarised, light settings): 40 s on 4 vCPUs (AMD EPYC)"}, {"method": "PBE", "program": "our DFT code", "values": {"volume": 22.55, "a": 9.662}, "magnetic_order": "none", "vCPU_hours": 0.71, "longest_run": "Our DFT code, PBE single point (40 atoms, 54 k-points, spin-polarised, light settings): 43 s on 16 vCPUs (Intel Xeon)"}, {"method": "PBEsol", "program": "our DFT code", "values": {"volume": 21.69, "a": 9.538}, "magnetic_order": "none", "vCPU_hours": 0.6, "longest_run": "Our DFT code, PBEsol single point (40 atoms, 54 k-points, spin-polarised, light settings): 33 s on 16 vCPUs (AMD EPYC)"}, {"method": "revPBE", "program": "our DFT code", "values": {"volume": 22.85, "a": 9.704}, "magnetic_order": "none", "vCPU_hours": 0.98, "longest_run": "Our DFT code, revPBE single point (20 atoms, 5×5×5 k-mesh, spin-polarised, light settings): 59 s on 16 vCPUs (Intel Xeon)"}, {"method": "RPBE", "program": "our DFT code", "values": {"volume": 22.97, "a": 9.721}, "magnetic_order": "none", "vCPU_hours": 0.67, "longest_run": "Our DFT code, RPBE single point (40 atoms, 54 k-points, spin-polarised, light settings): 35 s on 16 vCPUs (AMD EPYC)"}], "GGAs with dispersion forces": [{"method": "BEEF-vdW", "program": "VASP 6.6.1", "values": {"volume": 22.88, "a": 9.709}, "magnetic_order": "none"}, {"method": "optB86b-vdW", "program": "VASP 6.6.1", "values": {"volume": 22.23, "a": 9.616}, "magnetic_order": "none"}, {"method": "optB88-vdW", "program": "VASP 6.6.1", "values": {"volume": 22.76, "a": 9.691}, "magnetic_order": "none"}, {"method": "PBE+D3", "program": "our DFT code", "values": {"volume": 21.68, "a": 9.536}, "magnetic_order": "none", "vCPU_hours": 0.44, "longest_run": "Our DFT code, PBE+D3 single point (20 atoms, 5×5×5 k-mesh, spin-polarised, light settings): 38 s on 4 vCPUs (AMD EPYC)"}, {"method": "rev-vdW-DF2", "program": "VASP 6.6.1", "values": {"volume": 22.32, "a": 9.629}, "magnetic_order": "none"}, {"method": "revPBE+D3", "program": "our DFT code", "values": {"volume": 21.21, "a": 9.466}, "magnetic_order": "none", "vCPU_hours": 0.67, "longest_run": "Our DFT code, revPBE+D3 single point (40 atoms, 54 k-points, spin-polarised, light settings): 40 s on 16 vCPUs (AMD EPYC)"}, {"method": "rVV10", "program": "VASP 6.6.1", "values": {"volume": 23.36, "a": 9.776}, "magnetic_order": "none"}, {"method": "vdW-DF-cx", "program": "VASP 6.6.1", "values": {"volume": 21.9, "a": 9.568}, "magnetic_order": "none"}, {"method": "vdW-DF2", "program": "VASP 6.6.1", "values": {"volume": 25.13, "a": 10.018}, "magnetic_order": "none"}, {"method": "vdW-DF3-opt2", "program": "VASP 6.6.1", "values": {"volume": 22.25, "a": 9.619}, "magnetic_order": "none"}], "meta-GGAs": [{"method": "LAK", "program": "VASP 6.6.1", "values": {"volume": 23.29, "a": 9.766}, "magnetic_order": "ferromagnetic"}, {"method": "MS2", "program": "VASP 6.6.1", "values": {"volume": 21.81, "a": 9.555}, "magnetic_order": "none"}, {"method": "OFR2", "program": "VASP 6.6.1", "values": {"volume": 21.88, "a": 9.565}, "magnetic_order": "none"}, {"method": "r²SCAN", "program": "our DFT code", "values": {"volume": 22.26, "a": 9.62}, "magnetic_order": "none", "vCPU_hours": 1.1, "longest_run": "Our DFT code, r²SCAN single point (40 atoms, 54 k-points, spin-polarised, light settings): 65 s on 16 vCPUs (AMD EPYC)"}, {"method": "r²SCAN", "program": "VASP 6.6.1", "values": {"volume": 22.3, "a": 9.626}, "magnetic_order": "none"}, {"method": "r²SCAN+D3", "program": "our DFT code", "values": {"volume": 21.86, "a": 9.563}, "magnetic_order": "none", "vCPU_hours": 1.5, "longest_run": "Our DFT code, r²SCAN+D3 single point (40 atoms, 54 k-points, spin-polarised, light settings): 64 s on 16 vCPUs (AMD EPYC)"}, {"method": "r²SCAN+D4", "program": "our DFT code", "values": {"volume": 22.03, "a": 9.587}, "magnetic_order": "none", "vCPU_hours": 1.1, "longest_run": "Our DFT code, r²SCAN+D4 single point (40 atoms, 54 k-points, spin-polarised, light settings): 52 s on 16 vCPUs (AMD EPYC)"}, {"method": "r²SCAN+rVV10", "program": "our DFT code", "values": {"volume": 22.02, "a": 9.585}, "magnetic_order": "none", "vCPU_hours": 1.9, "longest_run": "Our DFT code, r²SCAN+rVV10 single point (40 atoms, 54 k-points, spin-polarised, light settings): 87 s on 16 vCPUs (Intel Xeon)"}, {"method": "SCAN", "program": "VASP 6.6.1", "values": {"volume": 21.84, "a": 9.56}, "magnetic_order": "none"}], "functionals with a Hubbard U": [{"method": "PBE+U", "program": "our DFT code", "values": {"volume": 25.6, "a": 10.079}, "magnetic_order": "antiferromagnetic", "vCPU_hours": 8.6, "longest_run": "Our DFT code, PBE+U search for the lowest filling of the orbitals (20 atoms, 2×2×2 k-mesh, spin-polarised, light settings): 9.4 min on 4 vCPUs (AMD EPYC)"}], "hybrid functionals": [{"method": "B3LYP", "program": "our DFT code", "values": {"volume": 23.03, "a": 9.73}, "magnetic_order": "none", "vCPU_hours": 8.6, "longest_run": "Our DFT code, B3LYP relaxation (20 atoms, 3×3×3 k-mesh, 6 steps): 15 min on 16 vCPUs (Intel Xeon)"}, {"method": "HSE06", "program": "our DFT code", "values": {"volume": 21.73, "a": 9.544}, "magnetic_order": "none", "vCPU_hours": 6.7, "longest_run": "Our DFT code, HSE06 relaxation (20 atoms, 3×3×3 k-mesh, 6 steps): 7.3 min on 16 vCPUs (Intel Xeon)"}, {"method": "HSE06+D3", "program": "our DFT code", "values": {"volume": 20.7, "a": 9.39}, "magnetic_order": "none", "vCPU_hours": 5.8, "longest_run": "Our DFT code, HSE06+D3 relaxation (20 atoms, 3×3×3 k-mesh, 6 steps): 6.2 min on 16 vCPUs (AMD EPYC)"}, {"method": "HSEsol", "program": "our DFT code", "values": {"volume": 21.27, "a": 9.476}, "magnetic_order": "none", "vCPU_hours": 6.9, "longest_run": "Our DFT code, HSEsol single point (20 atoms, 3×3×3 k-mesh, spin-polarised): 6.8 min on 32 vCPUs (Intel Xeon)"}, {"method": "PBE0", "program": "our DFT code", "values": {"volume": 21.71, "a": 9.541}, "magnetic_order": "none", "vCPU_hours": 7.0, "longest_run": "Our DFT code, PBE0 relaxation (20 atoms, 3×3×3 k-mesh, 6 steps): 6.9 min on 16 vCPUs (AMD EPYC)"}, {"method": "r²SCAN0", "program": "our DFT code", "values": {"volume": 21.61, "a": 9.525}, "magnetic_order": "ferromagnetic", "vCPU_hours": 11, "longest_run": "Our DFT code, r²SCAN0 relaxation (20 atoms, 3×3×3 k-mesh, spin-polarised, 7 steps): 6.8 min on 32 vCPUs (AMD EPYC)"}, {"method": "r²SCANh", "program": "our DFT code", "values": {"volume": 21.99, "a": 9.582}, "magnetic_order": "none", "vCPU_hours": 7.7, "longest_run": "Our DFT code, r²SCANh single point (20 atoms, 3×3×3 k-mesh, spin-polarised): 7.0 min on 32 vCPUs (AMD EPYC)"}]}}